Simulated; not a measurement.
{"series": "Core levels of compounds of Ge, as free molecules", "what_changes": "the ligands", "about": "These values are gathered from the members' own records, and the series may have further members that aren't given here. A pair of members is compared in the methods that have both. The methods disagree on it if two put it in opposite orders, each by more than any stated margin, and it's otherwise too close to tell if one is within that margin. Signs are counted likewise. A percentage is null where the mean size is within the margin. Agreement between methods doesn't show that they're right.", "quantities": [{"quantity": "Ge 3d5/2 binding energy from the vacuum level, in eV", "methods_and_checks": ["Plane-wave PAW DFT in VASP 6.6.1, as the difference of total energies with and without a core hole, corrected on a surface for the hole's periodic images. Each functional takes the same structure, which r²SCAN+rVV10 in our DFT code relaxed, mostly from a learned potential's proposal. Each element's binding energies are tied to one measured line, so the functionals' agreement on their size shows little, and it's their changes between members that test them. The runs have a frozen core, and on our test molecules r²SCAN's 2p shifts of Al, Si, P and S were on average 6 to 7% larger than all-electron PySCF's, by up to 0.6 eV, and some metals' were off by as large a share or more. A small shift whose initial- and final-state parts nearly cancel can be off by a larger one. A member with unlike atoms of an element gives the sort that its note names. Unless the quantity names an element, that atom can be of another element from one member to the next, as the one that binds comes first. Outside metals each face has its own zero, its vacuum level, so a change of binding energy between faces includes that of their potentials, and spectra wouldn't show it as it stands. Members can differ in their site and coverage, and their own records have the known errors."], "members": [{"member": "GeH4", "note": "3d5/2 of Ge bonded to 4 H", "r²SCAN": 36.85, "HSE06": 36.85, "RPBE": 36.85, "PBEsol": 36.85}, {"member": "GeF4", "note": "3d5/2 of Ge bonded to 4 F", "r²SCAN": 41.07, "HSE06": 41.25, "RPBE": 40.81, "PBEsol": 40.9}, {"member": "GeCl4", "note": "3d5/2 of Ge bonded to 4 Cl", "r²SCAN": 39.42, "HSE06": 39.52, "RPBE": 39.22, "PBEsol": 39.26}, {"member": "GeBr4", "note": "3d5/2 of Ge bonded to 4 Br", "r²SCAN": 38.84, "HSE06": 38.94, "RPBE": 38.62, "PBEsol": 38.69}, {"member": "GeI4", "note": "3d5/2 of Ge bonded to 4 I", "r²SCAN": 38.03, "HSE06": 38.14, "RPBE": 37.84, "PBEsol": 37.94}, {"member": "GeMe4", "note": "3d5/2 of Ge bonded to 4 C", "r²SCAN": 35.38, "HSE06": 35.43, "RPBE": 35.39, "PBEsol": 35.43}, {"member": "Ge(OMe)4", "note": "3d5/2 of Ge bonded to 4 O", "r²SCAN": 37.37, "HSE06": 37.51, "RPBE": 37.27, "PBEsol": 37.31}, {"member": "GeEt4", "note": "3d5/2 of Ge bonded to 4 C", "r²SCAN": 34.9, "HSE06": 34.96, "RPBE": 34.92, "PBEsol": 34.95}, {"member": "Ge(OEt)4", "note": "3d5/2 of Ge bonded to 4 O", "r²SCAN": 37.07, "HSE06": 37.22, "RPBE": 36.96, "PBEsol": 37.0}, {"member": "Ge(NMe2)4", "note": "3d5/2 of Ge bonded to 4 N", "r²SCAN": 35.85, "HSE06": 35.94, "RPBE": 35.83, "PBEsol": 35.83}, {"member": "Ge(dmamp)2", "note": "3d5/2 of Ge bonded to 2 O and N", "r²SCAN": 34.71, "HSE06": 34.88, "RPBE": 34.68, "PBEsol": 34.72}, {"member": "Ge(hmds)2", "note": "3d5/2 of Ge bonded to 2 N", "r²SCAN": 35.6, "HSE06": 35.81, "RPBE": 35.52, "PBEsol": 35.56}], "agreement": {"margin": 0.1, "all methods": {"on_each_member's_sign": {"agree": 12, "disagree": 0}, "on_each_pair's_order": {"agree": 65, "disagree": 0, "too_close_to_tell": 1}}, "HSE06 against r²SCAN": {"on_each_member's_sign": {"agree": 12, "disagree": 0}, "on_each_pair's_order": {"agree": 65, "disagree": 0, "too_close_to_tell": 1}, "mean_difference": 0.113, "mean_absolute_difference_as_percent_of_the_mean_size": 0.3, "mean_absolute_difference_in_changes_between_members_as_percent_of_their_mean_size": 3.1}, "RPBE against r²SCAN": {"on_each_member's_sign": {"agree": 12, "disagree": 0}, "on_each_pair's_order": {"agree": 66, "disagree": 0}, "mean_difference": -0.0983, "mean_absolute_difference_as_percent_of_the_mean_size": 0.3, "mean_absolute_difference_in_changes_between_members_as_percent_of_their_mean_size": 5.0}, "PBEsol against r²SCAN": {"on_each_member's_sign": {"agree": 12, "disagree": 0}, "on_each_pair's_order": {"agree": 66, "disagree": 0}, "mean_difference": -0.0542, "mean_absolute_difference_as_percent_of_the_mean_size": 0.2, "mean_absolute_difference_in_changes_between_members_as_percent_of_their_mean_size": 4.0}}}, {"quantity": "C 1s binding energy from the vacuum level, in eV", "methods_and_checks": ["Plane-wave PAW DFT in VASP 6.6.1, as the difference of total energies with and without a core hole, corrected on a surface for the hole's periodic images. Each functional takes the same structure, which r²SCAN+rVV10 in our DFT code relaxed, mostly from a learned potential's proposal. Each element's binding energies are tied to one measured line, so the functionals' agreement on their size shows little, and it's their changes between members that test them. The runs have a frozen core, and on our test molecules r²SCAN's 2p shifts of Al, Si, P and S were on average 6 to 7% larger than all-electron PySCF's, by up to 0.6 eV, and some metals' were off by as large a share or more. A small shift whose initial- and final-state parts nearly cancel can be off by a larger one. A member with unlike atoms of an element gives the sort that its note names. Unless the quantity names an element, that atom can be of another element from one member to the next, as the one that binds comes first. Outside metals each face has its own zero, its vacuum level, so a change of binding energy between faces includes that of their potentials, and spectra wouldn't show it as it stands. Members can differ in their site and coverage, and their own records have the known errors."], "members": [{"member": "GeMe4", "note": "1s of C bonded to 3 H and Ge", "r²SCAN": 289.75, "HSE06": 289.77, "RPBE": 289.73, "PBEsol": 289.82}, {"member": "Ge(OMe)4", "note": "1s of C bonded to 3 H and O", "r²SCAN": 292.17, "HSE06": 292.2, "RPBE": 292.05, "PBEsol": 292.12}, {"member": "GeEt4", "note": "1s of C bonded to 3 H and C", "r²SCAN": 290.36, "HSE06": 290.37, "RPBE": 290.31, "PBEsol": 290.37}, {"member": "Ge(OEt)4", "note": "1s of C bonded to 3 H and C", "r²SCAN": 290.43, "HSE06": 290.46, "RPBE": 290.38, "PBEsol": 290.44}, {"member": "Ge(NMe2)4", "note": "1s of C bonded to 3 H and N", "r²SCAN": 290.98, "HSE06": 290.99, "RPBE": 290.9, "PBEsol": 290.96}, {"member": "Ge(dmamp)2", "note": "1s of C bonded to O and 3 C; only 1 of the 2 such atoms", "r²SCAN": 291.27, "HSE06": 291.35, "RPBE": 291.17, "PBEsol": 291.37}, {"member": "Ge(hmds)2", "note": "1s of C bonded to 3 H and Si", "r²SCAN": 289.36, "HSE06": 289.37, "RPBE": 289.3, "PBEsol": 289.39}], "agreement": {"margin": 0.1, "all methods": {"on_each_member's_sign": {"agree": 7, "disagree": 0}, "on_each_pair's_order": {"agree": 20, "disagree": 0, "too_close_to_tell": 1}}, "HSE06 against r²SCAN": {"on_each_member's_sign": {"agree": 7, "disagree": 0}, "on_each_pair's_order": {"agree": 20, "disagree": 0, "too_close_to_tell": 1}, "mean_difference": 0.0271, "mean_absolute_difference_as_percent_of_the_mean_size": 0.0, "mean_absolute_difference_in_changes_between_members_as_percent_of_their_mean_size": 2.2}, "RPBE against r²SCAN": {"on_each_member's_sign": {"agree": 7, "disagree": 0}, "on_each_pair's_order": {"agree": 20, "disagree": 0, "too_close_to_tell": 1}, "mean_difference": -0.0686, "mean_absolute_difference_as_percent_of_the_mean_size": 0.0, "mean_absolute_difference_in_changes_between_members_as_percent_of_their_mean_size": 3.6}, "PBEsol against r²SCAN": {"on_each_member's_sign": {"agree": 7, "disagree": 0}, "on_each_pair's_order": {"agree": 20, "disagree": 0, "too_close_to_tell": 1}, "mean_difference": 0.0214, "mean_absolute_difference_as_percent_of_the_mean_size": 0.0, "mean_absolute_difference_in_changes_between_members_as_percent_of_their_mean_size": 5.4}}}, {"quantity": "O 1s binding energy from the vacuum level, in eV", "methods_and_checks": ["Plane-wave PAW DFT in VASP 6.6.1, as the difference of total energies with and without a core hole, corrected on a surface for the hole's periodic images. Each functional takes the same structure, which r²SCAN+rVV10 in our DFT code relaxed, mostly from a learned potential's proposal. Each element's binding energies are tied to one measured line, so the functionals' agreement on their size shows little, and it's their changes between members that test them. The runs have a frozen core, and on our test molecules r²SCAN's 2p shifts of Al, Si, P and S were on average 6 to 7% larger than all-electron PySCF's, by up to 0.6 eV, and some metals' were off by as large a share or more. A small shift whose initial- and final-state parts nearly cancel can be off by a larger one. A member with unlike atoms of an element gives the sort that its note names. Unless the quantity names an element, that atom can be of another element from one member to the next, as the one that binds comes first. Outside metals each face has its own zero, its vacuum level, so a change of binding energy between faces includes that of their potentials, and spectra wouldn't show it as it stands. Members can differ in their site and coverage, and their own records have the known errors."], "members": [{"member": "Ge(OMe)4", "note": "1s of O bonded to C and Ge", "r²SCAN": 537.83, "HSE06": 537.85, "RPBE": 537.72, "PBEsol": 537.94}, {"member": "Ge(OEt)4", "note": "1s of O bonded to C and Ge", "r²SCAN": 537.37, "HSE06": 537.39, "RPBE": 537.25, "PBEsol": 537.48}, {"member": "Ge(dmamp)2", "note": "1s of O bonded to C and Ge; only 1 of the 2 such atoms", "r²SCAN": 535.55, "HSE06": 535.52, "RPBE": 535.44, "PBEsol": 535.7}], "agreement": {"margin": 0.1, "all methods": {"on_each_member's_sign": {"agree": 3, "disagree": 0}, "on_each_pair's_order": {"agree": 3, "disagree": 0}}, "HSE06 against r²SCAN": {"on_each_member's_sign": {"agree": 3, "disagree": 0}, "on_each_pair's_order": {"agree": 3, "disagree": 0}, "mean_difference": 0.00333, "mean_absolute_difference_as_percent_of_the_mean_size": 0.0, "mean_absolute_difference_in_changes_between_members_as_percent_of_their_mean_size": 2.2}, "RPBE against r²SCAN": {"on_each_member's_sign": {"agree": 3, "disagree": 0}, "on_each_pair's_order": {"agree": 3, "disagree": 0}, "mean_difference": -0.113, "mean_absolute_difference_as_percent_of_the_mean_size": 0.0, "mean_absolute_difference_in_changes_between_members_as_percent_of_their_mean_size": 0.4}, "PBEsol against r²SCAN": {"on_each_member's_sign": {"agree": 3, "disagree": 0}, "on_each_pair's_order": {"agree": 3, "disagree": 0}, "mean_difference": 0.123, "mean_absolute_difference_as_percent_of_the_mean_size": 0.0, "mean_absolute_difference_in_changes_between_members_as_percent_of_their_mean_size": 1.8}}}, {"quantity": "N 1s binding energy from the vacuum level, in eV", "methods_and_checks": ["Plane-wave PAW DFT in VASP 6.6.1, as the difference of total energies with and without a core hole, corrected on a surface for the hole's periodic images. Each functional takes the same structure, which r²SCAN+rVV10 in our DFT code relaxed, mostly from a learned potential's proposal. Each element's binding energies are tied to one measured line, so the functionals' agreement on their size shows little, and it's their changes between members that test them. The runs have a frozen core, and on our test molecules r²SCAN's 2p shifts of Al, Si, P and S were on average 6 to 7% larger than all-electron PySCF's, by up to 0.6 eV, and some metals' were off by as large a share or more. A small shift whose initial- and final-state parts nearly cancel can be off by a larger one. A member with unlike atoms of an element gives the sort that its note names. Unless the quantity names an element, that atom can be of another element from one member to the next, as the one that binds comes first. Outside metals each face has its own zero, its vacuum level, so a change of binding energy between faces includes that of their potentials, and spectra wouldn't show it as it stands. Members can differ in their site and coverage, and their own records have the known errors."], "members": [{"member": "Ge(NMe2)4", "note": "1s of N bonded to 2 C and Ge", "r²SCAN": 403.62, "HSE06": 403.65, "RPBE": 403.57, "PBEsol": 403.79}, {"member": "Ge(dmamp)2", "note": "1s of N bonded to 3 C and Ge", "r²SCAN": 404.96, "HSE06": 405.03, "RPBE": 404.91, "PBEsol": 405.12}, {"member": "Ge(hmds)2", "note": "1s of N bonded to 2 Si and Ge", "r²SCAN": 402.2, "HSE06": 402.25, "RPBE": 402.1, "PBEsol": 402.36}], "agreement": {"margin": 0.1, "all methods": {"on_each_member's_sign": {"agree": 3, "disagree": 0}, "on_each_pair's_order": {"agree": 3, "disagree": 0}}, "HSE06 against r²SCAN": {"on_each_member's_sign": {"agree": 3, "disagree": 0}, "on_each_pair's_order": {"agree": 3, "disagree": 0}, "mean_difference": 0.05, "mean_absolute_difference_as_percent_of_the_mean_size": 0.0, "mean_absolute_difference_in_changes_between_members_as_percent_of_their_mean_size": 1.4}, "RPBE against r²SCAN": {"on_each_member's_sign": {"agree": 3, "disagree": 0}, "on_each_pair's_order": {"agree": 3, "disagree": 0}, "mean_difference": -0.0667, "mean_absolute_difference_as_percent_of_the_mean_size": 0.0, "mean_absolute_difference_in_changes_between_members_as_percent_of_their_mean_size": 1.8}, "PBEsol against r²SCAN": {"on_each_member's_sign": {"agree": 3, "disagree": 0}, "on_each_pair's_order": {"agree": 3, "disagree": 0}, "mean_difference": 0.163, "mean_absolute_difference_as_percent_of_the_mean_size": 0.0, "mean_absolute_difference_in_changes_between_members_as_percent_of_their_mean_size": 0.4}}}]}